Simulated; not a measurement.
{"formula": "CeAmCl6", "space_group": "P-6", "property": "magnetic ground state among collinear orders", "method": {"name": "r²SCAN+U (U = 1 eV on Ce)", "program": "dft", "known_error": "On oxides and halides of Ce and uranium we have tested it on only two measured magnets, which are too few to give its error."}, "notes": ["The moments are spins alone, and a site's is that within a sphere whose radius is about 0.4 of its atom's shortest bond.", "A label such as Cl1 counts that element's sites, in the structure's order.", "The values with spin–orbit coupling rest on a further run, with no atom moved and the spins started along c. All the others leave it out. A small change in Ce's spin doesn't show that the coupling matters little.", "Nearly all the compounds of Am from which the hull is built are copies of like elements' compounds, so a missing competing phase is likelier than usual.", "A partly filled 5f shell has several states in r²SCAN, and a calculation can end in one that is up to 0.1 eV per atom above the lowest, with another gap and another ranking of the magnetic orders. In our tests against measurement, r²SCAN bound trivalent americium too weakly, by about 0.8 eV for each Am atom, and tetravalent by 0.4. So it can make americium divalent where it really isn't.", "The moments on americium are the spins alone, without the orbital moment. In trivalent americium, the usual kind, the orbital moment cancels the spin, so americium may really have no moment.", "r²SCAN puts the filled 5f levels of americium too high and the empty ones too low, so the real gap may be much wider than r²SCAN's, as it was by 1.5 to 2 eV in our tests of three dioxides.", "The ground state's two gaps alone don't show whether spin–orbit coupling has inverted the bands."], "caution": "Some of these results are doubtful; see the notes after them.", "values": {"magnetic_order": "ferromagnetic", "kind_of_order_is_decided_in_this_method": false, "net_moment_μB_per_formula_unit": 7.0, "magnetisation_T": 0.39, "site_moments_μB": {"Ce": 0.96, "Am": 5.86, "Cl1": -0.02}, "with_spin_orbit": {"sizes_of_spin_moments_μB": {"Ce": 0.97, "Am": 5.66}, "net_spin_moment_μB_per_formula_unit": 6.82}, "without_it_on_the_same_k_points": {"sizes_of_spin_moments_μB": {"Ce": 0.96, "Am": 5.86}, "net_spin_moment_μB_per_formula_unit": 7.0}}, "structure": {"cell": {"a": 7.475, "c": 4.277}, "sites": [["Ce", "1a", 0, 0, 0], ["Am", "1d", "1/3", "2/3", 0.5], ["Cl", "3j", 0.0582, 0.4216, 0], ["Cl", "3k", 0.2785, 0.2491, 0.5]], "relaxed_in": "r²SCAN+U (U = 1 eV on Ce)", "starting_structure": "a guess, made by putting other elements into another crystal's structure, with its cell estimated from like compounds, by learned potentials and a fit to DFT's volumes"}, "ground_state": {"method": "r²SCAN+U", "program": "dft", "energy_above_hull_meV_per_atom": 1}, "notes_on_the_results": {"notes": ["By their coarse meshes of k-points, the list's energies can be several meV off.", "The magnetic order is undecided, since the lowest states are too close to rank with confidence. One of them has opposed spins and no net moment, and the values are for another.", "This is the lowest state found from 12 collinear starts. The list's distances and energies, per Ce or Am atom, are from rougher runs with fewer k-points, on the structure relaxed from parallel spins. With the two compared states relaxed and with the full k-points, the best other state (spins opposed in none of the Am–Am pairs at 4.28 Å, all at 7.49 Å and none of Am–Ce at 4.81 Å) lies 0.7 meV per Ce or Am atom higher. The list leaves out further states, from −2.7 up.", "An order of the f orbitals strains the crystal by up to 0.4% and shifts atoms by up to 0.03 Å, which is averaged out in the structure that is given. Before that averaging, Am has 9 Cl at 2.87 to 2.97 Å; Ce has 9 Cl at 2.91 to 2.98 Å.", "The electrons with a U may settle in several states, and this is the lowest that a search found in this cell. The orbitals with a U have less symmetry than the starting structure, and the atoms were free to follow. The moment on Ce is the spin alone, without the orbital moment, which opposes the spin and is usually larger. A run that starts from free atoms' orbitals, with high parallel spins, ends instead in another metallic state. Before DFT's relaxation, which may have begun from a structure that a learned potential had relaxed, that lies 64 meV per atom above the lowest state that a search of the orbitals finds."]}}